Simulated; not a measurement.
{"formula": "C12H22CaO14", "space_group": "C2", "property": "Pockels effect", "method": {"name": "r²SCAN perturbation theory for χ⁽²⁾, the Raman tensors and the Born charges, and r²SCAN+rVV10 finite displacements for the vibrations at Γ, in a clamped cell at 0 K and at low optical frequency", "program": "The DFT code, with our own scripts for combining those by Veithen, Gonze and Ghosez's formula", "known_error": "In our tests on ten bulk crystals with gaps over 1.5 eV in r²SCAN, a main entry was typically 16% from the measured one and 0.6 to 1.3 times it, but three or four times off against films of AlN and GaN, and other entries were rougher."}, "notes": ["r is in Voigt's notation, with x along a, y along b and z normal to both. Symmetry gives the entries that aren't listed, and all change sign in the inverted crystal.", "Each largest value is over all polarisations of the light and directions of the field. The field's sense, which isn't given, is the one that makes r positive, and its parts' signs follow that.", "A field E changes the refractive index n by −n³rE/2.", "The groups that contain hydrogen are held in one orientation here. In a real crystal such groups often turn or are disordered, which can average their share of the effect away.", "The electrons' and the ions' parts are given for the six largest entries only.", "The remaining notes are on the crystal's structure and ground state.", "The gap in r²SCAN+rVV10 is typically 20 to 30% too narrow, by our tests."], "values": {"largest_r_pm_per_V": 1.1, "largest_n3r_pm_per_V": 4.48, "largest_n3r_over_the_permittivity_along_the_field_pm_per_V": 1.08, "of_the_largest_r": {"light_polarised": "along b", "field": "along b", "electrons_part_pm_per_V": 0.25, "ions_part_pm_per_V": 0.85, "clamped_permittivity_along_the_field": 4.14, "vibrations_that_give_most": [{"frequency_cm-1": 2994, "part_pm_per_V": 0.19, "kinetic_energy": "93% on H"}]}, "r_pm_per_V": {"r22": 1.1, "r43": 0.41, "r61": -0.31, "r52": -0.19, "r32": 0.18, "r41": 0.06, "r63": -0.03, "r12": 0.02}, "electrons_parts_pm_per_V": {"r22": 0.25, "r43": 0.11, "r61": 0.03, "r52": -0.03, "r32": 0.11, "r41": -0.04}, "ions_parts_pm_per_V": {"r22": 0.85, "r43": 0.3, "r61": -0.34, "r52": -0.16, "r32": 0.08, "r41": 0.1}, "refractive_indices_for_light_polarised": {"at θ = 55° from z and φ = 0° from x": 1.54, "along b": 1.597, "at θ = 35° from z and φ = 180° from x": 1.618}}, "structure": {"cell": {"a": 15.56, "b": 5.747, "c": 8.988, "beta": 100.54}, "sites": [["Ca", "2a", 0, 0.0054, 0], ["H", "4c", 0.0144, 0.8849, 0.3705], ["H", "4c", 0.0817, 0.5431, 0.0877], ["H", "4c", 0.12, 0.743, 0.8236], ["H", "4c", 0.1151, 0.5696, 0.3626], ["H", "4c", 0.1289, 0.1958, 0.2562], ["H", "4c", 0.1209, 0.9739, 0.4608], ["H", "4c", 0.1163, 0.0625, 0.6648], ["H", "4c", 0.1882, 0.4134, 0.6168], ["H", "4c", 0.2116, 0.9058, 0.1873], ["H", "4c", 0.2242, 0.5286, 0.0865], ["H", "4c", 0.2491, 0.3587, 0.389], ["C", "4c", 0.0801, 0.9279, 0.3529], ["C", "4c", 0.118, 0.7177, 0.2863], ["C", "4c", 0.1201, 0.3129, 0.8392], ["C", "4c", 0.1472, 0.0753, 0.7844], ["C", "4c", 0.2122, 0.7623, 0.2681], ["C", "4c", 0.2467, 0.051, 0.7941], ["O", "4c", 0.064, 0.6771, 0.1435], ["O", "4c", 0.0716, 0.1215, 0.252], ["O", "4c", 0.0956, 0.3185, 0.9651], ["O", "4c", 0.1156, 0.9, 0.8698], ["O", "4c", 0.1248, 0.4842, 0.7541], ["O", "4c", 0.2354, 0.3399, 0.2788], ["O", "4c", 0.2382, 0.3301, 0.5885]], "relaxed_in": "r²SCAN+rVV10", "starting_structure": "a measured one from the Crystallography Open Database"}, "ground_state": {"method": "r²SCAN+rVV10", "program": "dft", "energy_above_hull_meV_per_atom": 182, "magnetic_order": "none"}, "notes_on_the_results": {"notes": ["The electrons' response keeps r²SCAN's own gap, which is about 5.4 eV on its k-mesh, though a mesh can miss the band edges. The cell is clamped, as above its acoustic resonances, so the part that a piezoelectric strain adds is left out.", "The product n³r is largest for about the same light and field as r.", "The ratio of n³r to the clamped permittivity along the field is largest for about the same light and field as r.", "The remaining notes are on the crystal's structure and ground state.", "Its volume ends 6% smaller than in the measured structure from which it began. The calculation leaves out thermal and zero-point expansion."]}, "run_times": {"this_property": ["r²SCAN DFPT Raman tensors and χ⁽²⁾ with their ground state (49 atoms, 18 k-points, further k-points of its own for the field's response): 80 s on 16 vCPUs (Intel Xeon).", "r²SCAN+rVV10 finite-difference Γ-point phonons with their ground state (49 atoms, 30 k-points): 20 min on 16 vCPUs (Intel Xeon).", "r²SCAN DFPT permittivity and Born charges with their ground state (49 atoms, 30 k-points, further k-points of its own for the field's response): 50 s on 16 vCPUs (Intel Xeon).", "Together these used 5.8 vCPU-hours."]}}